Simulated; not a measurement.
{"kind": "the pinning of a ferroelectric domain wall by a point defect", "material": "HfO₂", "phase": "the polar orthorhombic phase (Pca2₁), with its long axis a, its polar and spacer layers of oxygen stacked along b, and its polar axis c. Its non-polar parent is taken as the cubic fluorite", "condition": "on its own relaxed lattice", "wall": "180° wall on (100), with the tetragonal pattern kept and the polar layers in register", "domains": "B is A under the operation (−a,b,−c) about a cation's site of the cubic fluorite. The tetragonal pattern is the oxygen columns' alternating shift along a.", "route": "As the wall moves, each oxygen stays within its own tetrahedron of cations.", "defect": "Si in place of Hf, neutral", "site": "at (0, 0, 0) of the non-polar parent's cell", "method": "Plane-wave PAW DFT at 0 K, with no applied field and no zero-point energy, in our DFT code, whose builds are named with the runs below. The main method is r²SCAN+rVV10, on whose forces the structures were relaxed. The periodic cell has 192 sites and two walls, and is 42 Å long. Its vectors are held at the clean cell's, midway through a step. The defect repeats every 7.1 Å along the wall, one to 51 Å², and every energy is for that area. One wall was put at 6 places, 2.6 Å apart. At each, the defect began on its own site, wherever the switching had carried that, and its diffusion wasn't searched. Deep in a domain the defect lies 11.8 Å or more from either wall. Each time DFT relaxed it, the learned potential PET-MAD then relaxed 11 shaken copies, and DFT tried the lowest other forms that it found, and those from the wall's other places, if any. PET-MAD also relaxed up to 10 starts each time with one nearby oxygen moved by about 1 Å. DFT tried up to three low forms from those, and any like forms from the other places, short of a hop, which lowered none of the structures. A wall's stated distance leaves out any slide or lean of under a fifth of a step. At its lowest place, the host's moves and any empty site count from a clean cell whose wall lies only about there, which can shift them by 0.1 Å or more. A climbing elastic band joins each place to the next. It began on the clean wall's path, and on another too where PET-MAD found a lower one from other orders of the moving rows. Those bands passed 3 lower forms, each of which was relaxed as a further place, without shaken copies. Its band was split there, and the parts were relaxed again. So no one barrier is given for the step through the defect. The values in r²SCAN, PBEsol, LDA and HSE06 are single points on the main method's structures, stretched to each one's own lattice, which tend to agree better than separate relaxations would. Our DFT code's energies are on a shifted 2×2×1 k-mesh, at a cutoff of 540 eV (510 in HSE06). Its search for lower electronic states was on for each of those points, which were closed shells, without spin.", "numerical_checks": "For 55 cases in AlN, GaN and ZnO, a cell of 1.5 or 2 times the area, with longer columns, changed 54 bindings by 0.012 eV on average (7% of their mean size, and 0.15 eV at most, though some under 0.04 eV rose by half or more), and one by 0.22 eV, or 46% (GaN's N vacancy with a charge of +3, which took another form in the wider cell). But the barrier through the defect, less the clean wall's, fell in 46 of the 47 that have one, on average by about 100% of its mean size, and in nine enough to change its sign. For three defects in PbTiO₃, at 2.25 times the area, those two changes were 27% and 87%. For six at HfO₂'s Pbca wall, at twice the area, they were 7% and 104%, and for a charged vacancy the second changed sign. At another of HfO₂'s (010) walls three bindings fell by 8 to 38%, most for a charged vacancy that had held the wall partway through a step. So barriers, and such bindings, hold only for the cell that is named. Other walls of fluorites, and the niobates, hadn't been compared so. In 16 cases VASP's bindings on the same structures differed by 4% on average. Three times as many shaken copies changed none of 15 defects in AlN, HfO₂ and PbTiO₃ by over 1 meV, but shakes can miss a lower form altogether. Only fluorites can have had such starts, and the method says if they did. ", "series": ["The 180° wall on (100), with the tetragonal pattern kept and the polar layers in register, moving so that each oxygen stays within its own tetrahedron of cations, in HfO₂, on its own relaxed lattice, with a defect at (0, 0, 0) of the non-polar parent's cell, in a supercell of 192 sites, changing the defect", "The 180° wall on (100), with the tetragonal pattern kept and the polar layers in register, moving so that each oxygen stays within its own tetrahedron of cations, with Si in place of a cation, neutral, at (0, 0, 0) of the non-polar parent's cell, in a supercell of 192 sites, changing the crystal"], "lab_check": "No measured wall energy, barrier or binding energy was found for HfO₂ or ZrO₂, so these values are unchecked. Of the first twelve 180° walls calculated in Hf₀.₅Zr₀.₅O₂, the main method's lowest is the one that is locally Pbca, which is the one that has been imaged (PMC8814215). That is a weak test, since earlier calculations agree. A preprint's line scans find more La at two of HfO₂'s walls than in the domains (arXiv:2603.15041), and our mark, set beforehand, was that La paired with a vacancy binds by over 0.05 eV at more than half of the walls. It does so at four of the six that were calculated, one of them by only 0.07 eV, and the other two give no binding, since the vacancy hops. That too is weak, as it tests only a sign, and our rule for telling a hop was settled after those runs.", "doubts": ["A free wall's step shifts one domain by 0.7 Å against the other. The fixed cell hinders that, which favours places midway through a step.", "Some of these results are doubtful; see the notes after them."], "frame": "The wall lies in the xy plane, with the domain A above it and B below, and a step moves it upwards, so that B grows. From the non-polar parent, A's cations are shifted against its anions towards +x, and B's towards −x, and at a 90° wall both towards +z as well. A row is a line of atoms along x.", "meanings": "The binding energy is how far the lowest of the wall's places lies below the defect deep in the domain that it prefers. It's about zero or negative for a defect that repels the wall.", "binding_energy_eV": {"r²SCAN+rVV10": 0.407, "r²SCAN": 0.323, "PBEsol": 0.348, "LDA": 0.436, "HSE06": 0.286}, "energy_deep_in_B_less_that_deep_in_A_eV": {"r²SCAN+rVV10": -0.005, "r²SCAN": -0.004, "PBEsol": -0.008, "LDA": -0.01, "HSE06": -0.001}, "clean_wall's_barrier_eV": {"r²SCAN+rVV10": 0.308, "r²SCAN": 0.321, "PBEsol": 0.321, "LDA": 0.316, "HSE06": 0.337}, "in_r²SCAN+rVV10": {"clean_wall_energy_mJ_per_m2": 276, "single_domain": {"lattice_Å": {"a": 5.231, "b": 5.018, "c": 5.043}, "change_of_polarisation_as_the_wall_passes_by_Berry_phases_µC_per_cm2": 108.0}, "deep_in_A": {"Si in place of Hf": {"distances_to_the_nearest_counter_ions_Å": [1.67, 1.67, 1.69, 1.69, 2.58, 2.59, 2.81, 2.84], "Bader_charge": 3.3}, "furthest_move_of_a_host_atom": "O, by 0.95 Å"}, "deep_in_B": {"Si in place of Hf": {"distances_to_the_nearest_counter_ions_Å": [1.67, 1.67, 1.69, 1.69, 2.58, 2.59, 2.8, 2.84], "Bader_charge": 3.3}, "furthest_move_of_a_host_atom": "O, by 0.95 Å"}, "at_the_lowest_of_the_wall's_places": {"Si in place of Hf": {"distances_to_the_nearest_counter_ions_Å": [1.67, 1.67, 1.69, 1.69, 2.58, 2.58, 2.76, 2.76], "Bader_charge": 3.3}, "furthest_move_of_a_host_atom": "O, by 0.72 Å"}}, "from_the_last_filled_level_to_the_first_empty_one_on_the_k-mesh_deep_in_A_deep_in_B_and_at_the_lowest_place_eV": {"r²SCAN+rVV10": [4.87, 4.87, 4.86], "HSE06": [6.03, 6.04, 6.03], "with_the_walls_and_no_defect": {"r²SCAN+rVV10": 4.85, "HSE06": 6.02}}, "structure_in_r²SCAN+rVV10": {"about": "The atoms within 3.9 Å of the defect at the lowest of the wall's places, in Å from it.", "atoms": ["Si 0.000 0.000 0.000", "O 1.081 -0.986 -0.805", "O -1.081 -0.987 0.805", "O 1.011 0.940 0.979", "O -1.010 0.940 -0.978", "O -1.435 1.458 1.564", "O 1.436 1.458 -1.564", "O -1.460 -1.584 -1.730", "O 1.460 -1.585 1.730", "Hf -2.346 -0.108 2.452", "Hf 2.347 -0.108 -2.452", "Hf 0.115 2.280 2.651", "Hf -0.115 2.280 -2.652", "Hf -2.542 2.479 0.092", "Hf 2.542 2.479 -0.093", "Hf -2.501 -2.538 -0.093", "Hf 2.502 -2.539 0.092", "Hf 2.674 -0.128 2.467", "Hf -2.674 -0.128 -2.468", "Hf 0.149 -2.761 2.724", "Hf -0.149 -2.760 -2.724"]}, "notes_on_the_results": {"doubts": ["Deep in A the defect shifted 1 of the rows beside it by over a third of a reversal.", "Deep in B the defect shifted 1 of the rows beside it by over a third of a reversal.", "The clean barrier in this cell is 12% below that of the same wall in its narrowest cell, for equal areas.", "At its lowest place the wall is partway through a step. Holding it there costs more for a larger area, so the binding depends on the defects' spacing."]}, "run_times": ["r²SCAN+rVV10 relaxation of the unit cell in our DFT code, with starts or steps proposed by the learned potential PET-MAD, and its Berry phases (12 atoms): 73 s on 8 vCPUs (AMD EPYC).", "r²SCAN+rVV10 relaxations and elastic bands of a clean wall in our DFT code, with starts or steps proposed by the learned potential PET-MAD (96 atoms): 3,454 s on 8 vCPUs (AMD EPYC).", "r²SCAN+rVV10 single points in our DFT code, with a search for lower electronic states (96 atoms): 697 s on 8 vCPUs (AMD EPYC).", "r²SCAN+rVV10 relaxations and elastic bands of the clean wall in the defect's cell, in our DFT code, with starts or steps proposed by the learned potential PET-MAD (192 atoms): 2,606 s on 32 vCPUs (AMD EPYC).", "r²SCAN+rVV10 relaxations of the defect with the wall at one place, in our DFT code, with starts or steps proposed by the learned potential PET-MAD, 11 runs (192 atoms): 142 to 1,072 s each on 16 vCPUs (AMD EPYC, Intel Xeon).", "r²SCAN+rVV10 relaxations in our DFT code, where the defect's forms at the wall's places differed, from each other's, 4 runs (192 atoms): 1,240 to 1,799 s each on 16 vCPUs (AMD EPYC).", "a search by the learned potential PET-MAD for forms of the defect with one anion moved far, and r²SCAN+rVV10 relaxations in our DFT code of any low ones, 8 runs (192 atoms): 94 to 467 s each on 16 vCPUs (AMD EPYC, Intel Xeon).", "r²SCAN+rVV10 elastic bands of one step of the wall, in our DFT code, with starts or steps proposed by the learned potential PET-MAD, 5 runs (192 atoms): 1,470 to 7,263 s each on 16 vCPUs (AMD EPYC, Intel Xeon).", "r²SCAN+rVV10 elastic band in our DFT code, repeated with more images, with starts or steps proposed by the learned potential PET-MAD, 6 runs (192 atoms): 1,087 to 3,434 s each on 16 vCPUs (AMD EPYC, Intel Xeon).", "r²SCAN+rVV10 single points in our DFT code, with a search for lower electronic states, 2 runs (192 atoms): 1,169 to 5,827 s each on 16 vCPUs (AMD EPYC, Intel Xeon 6975P-C).", "r²SCAN relaxation of the unit cell in our DFT code, with starts or steps proposed by the learned potential PET-MAD, and its Berry phases (12 atoms): 61 s on 8 vCPUs (AMD EPYC).", "r²SCAN single points in our DFT code, with a search for lower electronic states, 2 runs (192 atoms): 1,146 to 6,825 s each on 16 vCPUs (AMD EPYC, AMD EPYC 9755).", "PBEsol relaxation of the unit cell in our DFT code, with starts or steps proposed by the learned potential PET-MAD, and its Berry phases (12 atoms): 63 s on 8 vCPUs (AMD EPYC).", "PBEsol single points in our DFT code, with a search for lower electronic states, 2 runs (192 atoms): 296 to 1,643 s each on 16 vCPUs (AMD EPYC, Intel Xeon 6975P-C).", "LDA relaxation of the unit cell in our DFT code, with starts or steps proposed by the learned potential PET-MAD, and its Berry phases (12 atoms): 55 s on 8 vCPUs (AMD EPYC).", "LDA single points in our DFT code, with a search for lower electronic states, 2 runs (192 atoms): 282 to 1,610 s each on 16 vCPUs (AMD EPYC, AMD EPYC 9755).", "HSE06 relaxation of the unit cell in our DFT code, with starts or steps proposed by the learned potential PET-MAD (12 atoms): 63 s on 8 vCPUs (AMD EPYC).", "HSE06 single points in our DFT code, with a search for lower electronic states, 2 runs (192 atoms): 195 to 541 s each on one H100."]}